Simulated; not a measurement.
{"formula": "La2Te4O11", "space_group": "C2/c", "property": "refractive index and optical absorption", "method": {"name": "r²SCAN by independent particles, moved to HSE06's gap, without excitons, local fields, phonons or spin–orbit coupling", "program": "dft", "known_error": "In our tests on 54 crystals with direct gaps over 1.2 eV, it missed the refractive index measured below the gap by 3% on average, while Abbe numbers were about a quarter too high, and absorption near the edge was often only half the measured."}, "notes": ["Coordinates of k are in the reciprocal axes of the conventional cell.", "The remaining notes are on the crystal's structure and ground state.", "The gap in r²SCAN is typically 20 to 30% too narrow, by our tests."], "values": {"refractive_index_at_long_wavelengths": 2.05, "electronic_permittivity": 4.19, "refractive_index_at_589_nm": 2.1, "refractive_index_at_589_nm_by_polarisation": {"at 47° from c": 1.97, "along b": 2.11, "at 31° from a": 2.21}, "birefringence_at_long_wavelengths": 0.21, "birefringence_at_589_nm": 0.235, "abbe_number": 27, "onset_of_direct_absorption_at_1_per_μm_eV": 4.87, "onset_above_band_gap_eV": 0.18, "onset_of_direct_absorption_at_10_per_μm_eV": 4.99, "direct_absorption_at_589_nm_per_μm": 0, "efficiency_of_an_ideal_solar_cell_0.5_μm_thick_by_direct_absorption_percent": 0.0}, "structure": {"cell": {"a": 12.864, "b": 5.318, "c": 16.556, "beta": 105.32}, "sites": [["La", "8f", 0.1184, 0.2453, 0.038], ["Te", "8f", 0.1177, 0.2278, 0.7019], ["Te", "8f", 0.1324, 0.2203, 0.3723], ["O", "4e", 0, 0.651, 0.25], ["O", "8f", 0.0261, 0.0968, 0.6026], ["O", "8f", 0.075, 0.3754, 0.4527], ["O", "8f", 0.1443, 0.4508, 0.1717], ["O", "8f", 0.2066, 0.0389, 0.9411], ["O", "8f", 0.2513, 0.4281, 0.3722]], "relaxed_in": "r²SCAN", "starting_structure": "a measured one from the Crystallography Open Database"}, "ground_state": {"method": "r²SCAN", "program": "dft", "energy_above_hull_meV_per_atom": 0, "magnetic_order": "none"}, "notes_on_the_results": {"notes": ["Every transition is moved up by 0.82 eV, which makes the least direct gap 4.87 eV, as in HSE06. The band gap in HSE06 is 4.70 eV, and without phonons nothing is absorbed between the two.", "The transition across r²SCAN's least direct gap, at a point near k = (1, 0.34, 0), is weak: its Kane energy 2|p|²/m is 0.44 eV, as a mean over polarisations. The first transition at that point whose mean Kane energy is 1 eV or more lies 0.33 eV higher.", "The polarisations' onsets lie close together: their spread, from where one reaches 1 per μm to where all do, is 0.06 eV.", "Up to 12 eV, the mean ε₂, smoothed, has a peak of 5.9 at 7.4 eV.", "Local fields, which are strong in a molecule or a molecular ion, would lower the index most along its bonds, and can halve the birefringence. If p, d or f levels of Te form a band edge, spin–orbit coupling mixes them, which can brighten a weak or forbidden transition, though not one that parity forbids. r²SCAN misplaces the f levels of La, so the transitions from or to them are unreliable.", "The onsets share the error of HSE06's gap. In our tests on crystals other than halides to which it gave 4 to 6 eV, HSE06 missed 14 measured band gaps by 0.4 eV on average, nearly always too narrow, and 28 edges of absorption by as much, either way."]}, "run_times": {"this_property": ["HSE06 single point with band energies (34 atoms, 12 k-points, bands at 6 k-points): 62 s on 16 vCPUs (AMD EPYC).", "r²SCAN single point with independent-particle optics, 2 runs (34 atoms, 36 k-points): 31 s (1 k-point for the optics, 110 empty bands) and 9.8 min (160 empty bands) on 16 vCPUs (AMD EPYC).", "Together these used 3.0 vCPU-hours."]}}